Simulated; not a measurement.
{"formula": "In2(CN2)3", "space_group": "R-3c", "property": "band gap", "method": {"name": "HSE06, without phonons or spin–orbit coupling, but for the values that name the coupling", "program": "dft", "known_error": "In our tests on 150 semiconductors to which it gave 1 to 4 eV, HSE06 missed the measured gap by 0.3 eV on average, and was up to about 1 eV too narrow in ionic ones."}, "notes": ["Coordinates of k are in the reciprocal axes of the conventional cell."], "structure": {"cell": {"a": 6.094, "c": 28.914}, "sites": [["In", "12c", 0, 0, 0.1638], ["C", "18e", 0.303, 0, 0.25], ["N", "36f", 0.0047, 0.3987, 0.9574]], "relaxed_in": "r²SCAN", "starting_structure": "a calculated one from the Alexandria database"}, "values": {"band_gap_eV": 3.37, "gap_type": "direct", "valence_top_at": "Γ", "conduction_bottom_at": "Γ", "least_direct_gap_eV": 3.37, "band_gap_with_spin_orbit_eV": 3.37}, "ground_state": {"method": "r²SCAN", "program": "dft", "energy_above_hull_meV_per_atom": 0, "band_gap_eV": 2.63, "magnetic_order": "none"}, "notes_on_the_results": {"notes": ["The valence bands are as high at a point near k = (0.06, 0.06, 0), to within 0.01 eV.", "Spin–orbit coupling doesn't change the gap in r²SCAN on this structure, and so is taken not to change HSE06's."]}, "run_times": {"this_property": ["HSE06 single point with band energies (22 atoms, 32 k-points, bands at 1 k-point): 23 s on 16 vCPUs (AMD EPYC).", "r²SCAN+SOC single point with band energies (22 atoms, 32 k-points, with a search for the band edges over many further k-points): 11 s on 16 vCPUs (AMD EPYC).", "Together these used 9.1 vCPU-minutes.", "Of these, the runs added for a study of the band edges with spin–orbit coupling (methods run: r²SCAN+SOC) used 2.9 vCPU-minutes.", "A calculation may also rest on runs that weren't added for it."]}}